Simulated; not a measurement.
{"formula": "LaAu2Sn2", "space_group": "I4/mmm", "property": "Mössbauer parameters", "of": {"nucleus": "119Sn"}, "method": {"name": "r²SCAN", "program": "dft", "known_error": "In our tests its isomer shifts missed 27 measured ones by 0.12 mm/s on average, and its splittings were typically a quarter off, and too large for tin(II)."}, "notes": ["The parameters are for atoms at rest. Velocities are for the γ ray of 23.87 keV. The splitting has the sign of eQVzz, for the excited level's tabulated quadrupole moment Q of −132 mb (Stone, IAEA, INDC(NDS)-0833, 2021).", "The isomer shift is against CaSnO₃ or SnO₂, from the density at the nucleus by a straight line that is fitted to the measured shifts of 27 sites. How well it ranks similar crystals hasn't been tested.", "Spin–orbit coupling is left out, which can move the gradients at and beside Au and Sn. In our tests it moved some heavy elements' by next to nothing, and Bi's in Bi₂Se₃ by over half."], "caution": "The crystal's structure or ground state is in some doubt; see the notes after the results.", "values": {"sites": {"Sn": {"isomer_shift_mm_per_s": 2.08, "quadrupole_splitting_mm_per_s": 1.18, "Vzz_1e21_V_per_m2": -14.2, "asymmetry": 0, "Vzz_axis": "along c"}}}, "structure": {"cell": {"a": 4.468, "c": 12.279}, "sites": [["La", "2a", 0, 0, 0], ["Au", "4e", 0, 0, 0.3915], ["Sn", "4d", 0, 0.5, 0.25]], "relaxed_in": "r²SCAN", "starting_structure": "a calculated one from the Alexandria database"}, "ground_state": {"method": "r²SCAN", "program": "dft", "energy_above_hull_meV_per_atom": 51, "magnetic_order": "none"}, "notes_on_the_results": {"notes": ["By Löwdin's projections, Sn's valence shell holds 1.52 s and 2.87 p electrons, of which the p orbital along the axis of Vzz holds 1.14 electrons, and the two across it 0.87 each on average. These counts move charge from anions to cations, so they compare only between sites with like neighbours, and to about 0.03 electron. In our tests such counts followed large changes of a gradient, but not always those of about 10%. In a few test crystals an s electron was worth about +3.6 mm/s of shift, and a p electron −0.4.", "The remaining notes are on the crystal's structure and ground state.", "The crystal lies 51 meV per atom above another structure of this formula, one from our own calculations in space group P2_1/m."]}, "run_times": {"this_property": ["r²SCAN single point with electric field gradients, 2 runs (5 atoms): 17 s (1,600 k-points) and 29 s (3,200 k-points) on 4 vCPUs (Intel Xeon).", "r²SCAN single point (5 atoms, 800 k-points): 17 s on 4 vCPUs (Intel Xeon).", "Together these used 4.2 vCPU-minutes."]}}